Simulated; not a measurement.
{"formula": "Ba2AgZn6Al", "space_group": "C2/m", "property": "Bader charges", "method": {"name": "r²SCAN, with Bader's analysis of the density", "program": "our DFT code", "known_error": "In our tests on over 100 crystals, our DFT code's and VASP's mean charges of an element differed by 0.01 e in the median, and by about 0.3 e at most, in perchlorates, where our DFT code's match a calculation with all the electrons."}, "notes": ["A Bader charge is not an oxidation state: in a salt it's usually smaller, and in an alloy it also counts how the atoms share the space.", "Our own script averages the atoms' charges, and gives any maximum of the density on a bond between two like atoms of a non-metal or metalloid to those atoms.", "Electrons between the atoms, as in an electride, count as an atom's unless the density has a maximum there."], "structure": {"cell": {"a": 12.452, "b": 6.056, "c": 7.932, "beta": 129.27}, "sites": [["Ba", "4i", 0.2443, 0, 0.8378], ["Ag", "2a", 0, 0, 0], ["Zn", "4i", 0.2496, 0, 0.3638], ["Zn", "8j", 0.0686, 0.2572, 0.3131], ["Al", "2d", 0, 0.5, 0.5]], "relaxed_in": "r²SCAN", "starting_structure": "a calculated one from the Alexandria database"}, "values": {"mean_charges_e": {"Ba": 1.21, "Ag": -0.68, "Zn": -0.41, "Al": 0.72}, "mean_basin_volumes_Å3": {"Ba": 29.6, "Ag": 25.2, "Zn": 21.7, "Al": 17.2}}, "ground_state": {"method": "r²SCAN", "program": "our DFT code", "energy_above_hull_meV_per_atom": 86, "magnetic_order": "none"}, "run_times": {"this_property": ["Our DFT code, r²SCAN single point with Bader charges (10 atoms, 384 k-points): 19 s on 16 vCPUs (AMD EPYC)."]}}